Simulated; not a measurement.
{"formula": "Sr2ZnGa7", "space_group": "P-4m2", "property": "plasma frequency and Fermi velocity", "method": {"name": "r²SCAN", "program": "The DFT code and BoltzTraP2 26.3.1", "known_error": "In our tests on 28 metals, its plasma frequencies missed the measured ones by 13% in the median and were mostly too high, most of all in the magnets Fe and FeSn, at 1.7 and 2.6 times the measured."}, "notes": ["BoltzTraP2 interpolated the bands from 4301 irreducible k-points. The sums over the Fermi surface are at 300 K, without spin–orbit coupling. The plasma frequency is Drude's, unscreened. All electrons are taken to have one mean free path λ, which isn't calculated. Correlations that make electrons heavier are left out."], "values": {"plasma_frequency_eV": 4.68, "rms_fermi_velocity_1e5_m_per_s": 8.45, "resistivity_times_mean_free_path_1e-16_ohm_m2": 20.4, "lowest_plasma_frequency_eV": 2.54, "highest_plasma_frequency_eV": 5.44, "resistivity_times_mean_free_path_along_best_axis_1e-16_ohm_m2": 15.7, "resistivity_times_mean_free_path_along_worst_axis_1e-16_ohm_m2": 50.5}, "structure": {"cell": {"a": 4.372, "c": 10.798}, "sites": [["Sr", "2g", 0, 0.5, 0.2483], ["Zn", "1a", 0, 0, 0], ["Ga", "1b", 0.5, 0.5, 0], ["Ga", "1c", 0.5, 0.5, 0.5], ["Ga", "1d", 0, 0, 0.5], ["Ga", "2g", 0, 0.5, 0.6347], ["Ga", "2g", 0, 0.5, 0.8685]], "relaxed_in": "r²SCAN", "starting_structure": "a calculated one from the Alexandria database"}, "ground_state": {"method": "r²SCAN", "program": "dft", "energy_above_hull_meV_per_atom": 0, "magnetic_order": "none"}, "notes_on_the_results": {"notes": ["The plasma frequency is 5.44 eV in the ab plane and 2.54 along c, with a root mean square of 4.68. On their own k-mesh, these sums have 0.24 states per eV and atom at the Fermi level.", "The resistivity times λ is 15.7 × 10⁻¹⁶ Ω m² in the ab plane and 50.5 along c, with a harmonic mean of 20.4."]}, "run_times": {"this_property": ["r²SCAN single point with band energies (10 atoms, 256 k-points, bands at 50 k-points): 26 s on 4 vCPUs (AMD EPYC).", "r²SCAN single point with band energies, 11 runs (10 atoms, 256 k-points): from 12 s (bands at 105 k-points) to 72 s (bands at 2,150 k-points) on 16 vCPUs (AMD EPYC), summing to 6.6 min.", "BoltzTraP2, band interpolation and Boltzmann transport, 5 runs (10 atoms, 5 bands): from 4 s (50 irreducible k-points) to 21 s (1,632 irreducible k-points) on 4 vCPUs (Intel Xeon), summing to 47 s.", "BoltzTraP2, band interpolation and Boltzmann transport (10 atoms, 5 bands, 4,301 irreducible k-points): 81 s on 32 vCPUs (Intel Xeon).", "Together these used 2.6 vCPU-hours."]}}